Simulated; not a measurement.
{"formula": "ZrSiO4", "space_group": "I4_1/amd", "property": "a dopant's or impurity's charge states, levels and formation energy", "of": {"defect": "Ag on Si's site"}, "series": ["Guests on Si's site in ZrSiO4 (I4_1/amd)", "Ag on Si's site in different crystals"], "results": {"r²SCAN": {"method": {"name": "r²SCAN supercell at one k-point, searched from several starting structures in PBEsol, corrected for its size, and set against HSE06's band edges, with the energies of the states that are stable or nearly so from a larger supercell of 252 atoms", "program": "VASP 6.6.1 for the supercells and the alignment of the band edges, and our DFT code for the host's permittivities, gap in HSE06 and competing phases, with our own scripts for the search, the relaxations and the size correction", "known_error": "As it's run here, against 33 measured levels of 4d and 5d metals on a site (21 in Si or Ge), this method was 0.18 eV off on average, or 14% of the gap (35% at worst), and mostly too high, where guessing mid-gap is 26% off. Any that it didn't find in the gap (5) count as at its edge. That passed our mark. The tests of the method as it's run here weren't blind: the calculation, and our rules for which values count, were refined after results on those cases had been seen, though nothing was fitted to them. Formation energies were checked only for 8 interstitial 3d metals in Si, and were 0.43 eV (16%) from measured ones on average, and mostly too low.", "formation_energies": "They are VASP's, all lowered by 0.05 eV, which is our DFT code's difference from it on single points at a charge of −2, each with its own elements. That is because VASP's PAW files here are lighter."}, "values": {"host_band_gap_in_HSE06_eV": 6.45, "stable_charges": [2, 0, -1, -2, -3], "further_charges_may_be_stable": true, "transition_levels": [{"charges": "+2/0", "above_valence_band_eV": 1.3, "below_conduction_band_eV": 5.15}, {"charges": "0/-1", "above_valence_band_eV": 1.81, "below_conduction_band_eV": 4.64}, {"charges": "-1/-2", "above_valence_band_eV": 3.06, "below_conduction_band_eV": 3.39}, {"charges": "-2/-3", "above_valence_band_eV": 4.08, "below_conduction_band_eV": 2.37}], "formation_energy_with_fermi_level_at_valence_band_top_eV": {"+2": 3.12, "+1": 4.45, "0": 5.73, "-1": 7.54, "-2": 10.6, "-3": 14.68}, "formation_energy_with_fermi_level_in_mid_gap_eV": 4.15, "growth_for_these_energies": {"favours_the_defect": "most", "chemical_potentials_from_elements_at_0_K_eV": {"Ag": 0.0, "Si": -7.11}, "in_equilibrium_with": ["elemental Ag", "O₂ gas at 1000 K and 1 bar", "solid ZrO₂ from the Materials Project"]}, "unpaired_electrons": {"+2": 1, "0": 1, "-1": 0, "-2": 1, "-3": 0}, "capture_of_a_carrier": {"charge_before": -1, "captures": "electron", "zero_phonon_line_eV": 3.39, "relaxation_energy_eV": 0.74, "mean_phonon_energy_meV": 78, "huang_rhys_factor": 9.5, "classical_barrier_to_nonradiative_capture_eV": 2.36, "emission_peak_if_radiative_eV": 2.64, "emission_width_at_300_K_eV": 0.6}}, "bader_charges": {"method": "Bader's partition of r²SCAN's density in our DFT code, on VASP's structures and spins, in units of e. They are usually much smaller than formal charges.", "by_the_cell's_charge": {"+3": {"guest": 1.23, "atom_that_it_replaces": 3.32, "nearest_neighbours": [{"element": "O", "count": 4, "mean_charge": -0.87, "in_the_perfect_crystal": -1.52}]}, "+2": {"guest": 1.21, "atom_that_it_replaces": 3.32, "nearest_neighbours": [{"element": "O", "count": 4, "mean_charge": -0.94, "in_the_perfect_crystal": -1.52}]}, "0": {"guest": 1.32, "atom_that_it_replaces": 3.32, "nearest_neighbours": [{"element": "O", "count": 4, "mean_charge": -1.02, "in_the_perfect_crystal": -1.52}]}, "−1": {"guest": 1.22, "atom_that_it_replaces": 3.32, "nearest_neighbours": [{"element": "O", "count": 4, "mean_charge": -1.12, "in_the_perfect_crystal": -1.52}]}, "−2": {"guest": 0.99, "atom_that_it_replaces": 3.32, "nearest_neighbours": [{"element": "O", "count": 4, "mean_charge": -1.18, "in_the_perfect_crystal": -1.52}]}, "−3": {"guest": 0.63, "atom_that_it_replaces": 3.32, "nearest_neighbours": [{"element": "O", "count": 4, "mean_charge": -1.21, "in_the_perfect_crystal": -1.52}]}}}, "second_code": {"method": "Our DFT code repeated the stable states in r²SCAN as single points on VASP's structures and spins, with its own PAW files and its own energies of the elements. It then searched each for a lower electronic state, with the spin free and the atoms held. The structures, the band edges, any change in a larger supercell and any hydrogen-like estimate are taken from the first calculation, so those aren't checked.", "levels_above_valence_band": {"(+2/0)": {"VASP_eV": 1.3, "dft_eV": 1.35, "difference_as_percent_of_the_gap": 0.7}, "(0/−1)": {"VASP_eV": 1.81, "dft_eV": 1.79, "difference_as_percent_of_the_gap": -0.2}, "(−1/−2)": {"VASP_eV": 3.06, "dft_eV": 3.04, "difference_as_percent_of_the_gap": -0.4}, "(−2/−3)": {"VASP_eV": 4.08, "dft_eV": 4.05, "difference_as_percent_of_the_gap": -0.5}}, "formation_energy_from_the_elements_in_mid_gap": {"VASP_eV": 11.31, "dft_eV": 11.26, "difference_as_percent": -0.5}, "search_by_charge": {"+3": "It found no state more than 0.05 eV lower.", "+2": "It found no state more than 0.05 eV lower.", "0": "It found no state more than 0.05 eV lower.", "−1": "It found no state more than 0.05 eV lower.", "−2": "It found no state more than 0.05 eV lower.", "−3": "It found no state more than 0.05 eV lower."}}, "g0w0": {"method": "Our DFT code ran G₀W₀ from r²SCAN, without spin–orbit coupling, on the host's own cell, with a k-mesh of 3×3×3, and on the defect's closed shells, with the supercell's 96 sites and one k-point. A closed shell's quasiparticle gives the level with the atoms held, and our own code corrects that for the cell's size, taking its charge as a point. VASP's energy of the relaxation that follows is added where an electron leaves, and subtracted where one arrives. A level that takes several electrons at once is the mean of its steps. These levels weren't converged in the cell's size or checked against measurements, and a d or f level can depend strongly on the functional from which G₀W₀ starts.", "host's_gap_eV": 7.19, "levels": {"(+2/0)": {"r²SCAN's_level_as_percent_of_HSE06's_gap": 20, "G₀W₀'s_level_above_its_valence_band_eV": 1.49, "as_percent_of_its_gap": 21, "steps": [{"from_charge": 1, "to_charge": 2, "G₀W₀'s_level_with_the_atoms_held_eV": 0.79, "r²SCAN's_relaxation_energy_eV": 0.86, "change_in_a_larger_supercell_eV": 0.01}, {"from_charge": 1, "to_charge": 0, "G₀W₀'s_level_with_the_atoms_held_eV": 3.61, "r²SCAN's_relaxation_energy_eV": 2.4, "change_in_a_larger_supercell_eV": 0.12}]}, "(0/−1)": {"r²SCAN's_level_as_percent_of_HSE06's_gap": 28, "G₀W₀'s_level_above_its_valence_band_eV": 2.05, "as_percent_of_its_gap": 28, "steps": [{"from_charge": -1, "to_charge": 0, "G₀W₀'s_level_with_the_atoms_held_eV": 1.27, "r²SCAN's_relaxation_energy_eV": 0.74, "change_in_a_larger_supercell_eV": 0.04}]}, "(−1/−2)": {"r²SCAN's_level_as_percent_of_HSE06's_gap": 48, "G₀W₀'s_level_above_its_valence_band_eV": 3.15, "as_percent_of_its_gap": 44, "steps": [{"from_charge": -1, "to_charge": -2, "G₀W₀'s_level_with_the_atoms_held_eV": 3.9, "r²SCAN's_relaxation_energy_eV": 0.74, "change_in_a_larger_supercell_eV": -0.01}]}, "(−2/−3)": {"r²SCAN's_level_as_percent_of_HSE06's_gap": 63, "G₀W₀'s_level_above_its_valence_band_eV": 4.28, "as_percent_of_its_gap": 59, "steps": [{"from_charge": -3, "to_charge": -2, "G₀W₀'s_level_with_the_atoms_held_eV": 3.43, "r²SCAN's_relaxation_energy_eV": 0.89, "change_in_a_larger_supercell_eV": -0.05}]}}}}, "HSE06": {"method": {"name": "HSE06 supercell at one k-point, with the atoms relaxed from where r²SCAN left them after a search in PBEsol, and also from where the other hybrid did, and corrected for its size, with r²SCAN's changes of energy in a larger supercell of 252 atoms", "program": "Our DFT code, after the semilocal runs in VASP 6.6.1, with our own scripts for the search, the relaxations and the size correction", "known_error": "As it's run here, against 33 measured levels of 4d and 5d metals on a site (21 in Si or Ge), this method was 0.12 eV off on average, or 10% of the gap (32% at worst), and mostly too high, where guessing mid-gap is 26% off. Any that it didn't find in the gap (6) count as at its edge. That passed our mark. The tests of the method as it's run here weren't blind: the calculation, and our rules for which values count, were refined after results on those cases had been seen, though nothing was fitted to them."}, "values": {"host_band_gap_eV": 6.46, "stable_charges": [2, 1, -1, -2, -3], "further_charges_may_be_stable": true, "transition_levels": [{"charges": "+2/+1", "above_valence_band_eV": 1.31, "below_conduction_band_eV": 5.15}, {"charges": "+1/-1", "above_valence_band_eV": 1.71, "below_conduction_band_eV": 4.75}, {"charges": "-1/-2", "above_valence_band_eV": 2.78, "below_conduction_band_eV": 3.67}, {"charges": "-2/-3", "above_valence_band_eV": 3.95, "below_conduction_band_eV": 2.51}], "capture_of_a_carrier": {"charge_before": -1, "captures": "electron", "zero_phonon_line_eV": 3.67, "relaxation_energy_eV": 0.89, "mean_phonon_energy_meV": 85, "huang_rhys_factor": 10.5, "classical_barrier_to_nonradiative_capture_eV": 2.18, "emission_peak_if_radiative_eV": 2.78, "emission_width_at_300_K_eV": 0.67}}}, "DD-RSH-CAM": {"method": {"name": "DD-RSH-CAM supercell at one k-point, with the atoms relaxed from where r²SCAN left them after a search in PBEsol, and also from where the other hybrid did, and corrected for its size, with r²SCAN's changes of energy in a larger supercell of 252 atoms", "program": "Our DFT code, after the semilocal runs in VASP 6.6.1, with our own scripts for the search, the relaxations and the size correction", "known_error": "As it's run here, against 31 measured levels of 4d and 5d metals on a site (21 in Si or Ge), this method was 0.17 eV off on average, or 13% of the gap (32% at worst), and mostly too high, where guessing mid-gap is 25% off. Any that it didn't find in the gap (6) count as at its edge. That passed our mark. It gave no value for 2 more. The tests of the method as it's run here weren't blind: the calculation, and our rules for which values count, were refined after results on those cases had been seen, though nothing was fitted to them."}, "values": {"host_band_gap_eV": 8.0, "stable_charges": [2, 1, -1, -2, -3], "further_charges_may_be_stable": true, "transition_levels": [{"charges": "+2/+1", "above_valence_band_eV": 2.41, "below_conduction_band_eV": 5.59}, {"charges": "+1/-1", "above_valence_band_eV": 2.74, "below_conduction_band_eV": 5.25}, {"charges": "-1/-2", "above_valence_band_eV": 3.32, "below_conduction_band_eV": 4.68}, {"charges": "-2/-3", "above_valence_band_eV": 4.9, "below_conduction_band_eV": 3.1}], "capture_of_a_carrier": {"charge_before": -1, "captures": "electron", "zero_phonon_line_eV": 4.68, "relaxation_energy_eV": 1.02, "mean_phonon_energy_meV": 88, "huang_rhys_factor": 11.6, "classical_barrier_to_nonradiative_capture_eV": 3.28, "emission_peak_if_radiative_eV": 3.66, "emission_width_at_300_K_eV": 0.73}}}}, "formation_energy_from_the_elements_in_mid_gap": {"about": "The guest comes from its element at 0 K, and any atom that it replaces returns to its own, so no compound limits their chemical potentials. The Fermi level is in the middle of HSE06's gap, and each method has its own lowest charge there. The elements have r²SCAN's structures and magnetic orders in each method, but for weak moments and moves worth under 0.05 eV, and any change that r²SCAN found in a larger supercell is added in each. Unless it's noted otherwise, the r²SCAN and rev-vdW-DF2 values are VASP's, shifted by our DFT code's difference from it on single points in r²SCAN. The HSE06 value comes from the same code and supercells as its levels, with no dispersion forces. The rev-vdW-DF2 value comes from single points in VASP on r²SCAN's structures and spins, at each charge within 0.5 eV of the lowest in r²SCAN. HSE06's and rev-vdW-DF2's formation energies haven't been checked against measurements.", "r²SCAN": {"program": "VASP, shifted towards our DFT code", "charge": -2, "energy_eV": 11.26}, "HSE06": {"program": "our DFT code", "charge": -2, "energy_eV": 11.43, "by_charge_with_fermi_level_at_valence_band_top_eV": {"+2": 10.38, "+1": 11.69, "−1": 15.1, "−2": 17.89, "−3": 21.83}}, "rev-vdW-DF2": {"program": "VASP, shifted towards our DFT code", "charge": -2, "energy_eV": 10.83}, "agreement": {"on_the_sign": "they agree", "spread_eV": 0.6, "spread_as_percent_of_the_mean_size": 5}}, "explaining_quantities": {"about": "These are for the first supercell, and the charges that came out stable, except those whose energy is only an estimate. Each functional relaxes from the last one's structure, and stops once it's predicted to gain under 8 meV more (16 in r²SCAN, after its first step), so distances may be a few hundredths of an Å off its own minimum, or still the last one's. One k-point can split bonds that should be equal, by as much as 6% for a soft centre in a narrow gap, and so a splitting of that size doesn't show a real distortion. A guest's move off its site may be false too. Orbitals are Kohn–Sham ones at the supercell's one k-point, which misses the band edges, and count from that functional's own valence-band top with no correction for the cell's charge, so they aren't transition levels. The nearest atoms needn't all be bonded.", "host_band_edges_on_r²SCAN's_structure_with_the_mean_potentials_aligned": {"r²SCAN": {"valence_band_top_eV": 0.0, "conduction_band_bottom_eV": 5.23}, "HSE06": {"valence_band_top_eV": -0.82, "conduction_band_bottom_eV": 5.63}}, "host_static_permittivity_in_r²SCAN_principal_values": [11.9, 12.6, 12.6], "r²SCAN": {"moments_and_shares": "within VASP's atomic spheres", "nearest_atoms_of_the_replaced_atom_Å": {"O": [1.62, 1.62, 1.62, 1.62]}, "by_charge": {"+3": {"is_settled": false, "nearest_atoms_Å": {"O": [1.91, 2.04, 2.16]}, "guest_off_its_site_Å": 1.18, "largest_move_of_a_host_atom_Å": 1.47, "the_cell's_moment_μB": 2, "moment_on_the_guest_μB": 0.08, "highest_filled_orbital": {"eV": -0.03, "percent_on_the_guest": 0}, "lowest_empty_orbital": {"eV": 0.38, "percent_on_the_guest": 14}}, "+2": {"nearest_atoms_Å": {"O": [1.88, 1.9, 2.01, 2.17]}, "guest_off_its_site_Å": 1.1, "largest_move_of_a_host_atom_Å": 1.5, "the_cell's_moment_μB": 1, "moment_on_the_guest_μB": -0.01, "highest_filled_orbital": {"eV": -0.03, "percent_on_the_guest": 4}, "lowest_empty_orbital": {"eV": 0.86, "percent_on_the_guest": 8}}, "0": {"nearest_atoms_Å": {"O": [1.88, 1.88, 2.03, 2.03]}, "guest_off_its_site_Å": 0.52, "largest_move_of_a_host_atom_Å": 0.54, "the_cell's_moment_μB": 1, "moment_on_the_guest_μB": 0.19, "highest_filled_orbital": {"eV": 0.1, "percent_on_the_guest": 17}, "lowest_empty_orbital": {"eV": 1.03, "percent_on_the_guest": 28}}, "-1": {"nearest_atoms_Å": {"O": [1.88, 1.88, 2.12, 2.13]}, "guest_off_its_site_Å": 0.62, "largest_move_of_a_host_atom_Å": 0.54, "the_cell's_moment_μB": 0, "highest_filled_orbital": {"eV": 0.68, "percent_on_the_guest": 29}, "lowest_empty_orbital": {"percent_on_the_guest": 43}}, "-2": {"nearest_atoms_Å": {"O": [1.94, 1.94, 2.21, 2.21]}, "guest_off_its_site_Å": 0.68, "largest_move_of_a_host_atom_Å": 0.59, "the_cell's_moment_μB": 1, "moment_on_the_guest_μB": 0.45, "highest_filled_orbital": {"eV": 1.78, "percent_on_the_guest": 45}, "lowest_empty_orbital": {"eV": 2.6, "percent_on_the_guest": 51}}, "-3": {"nearest_atoms_Å": {"O": [1.99, 1.99, 2.38, 2.38]}, "guest_off_its_site_Å": 0.87, "largest_move_of_a_host_atom_Å": 0.67, "the_cell's_moment_μB": 0, "highest_filled_orbital": {"eV": 2.62, "percent_on_the_guest": 58}, "lowest_empty_orbital": {"eV": 5.24, "percent_on_the_guest": 0}}}}, "HSE06": {"moments_and_shares": "Hirshfeld's and Voronoi's, in our DFT code", "nearest_atoms_of_the_replaced_atom_Å": {"O": [1.62, 1.62, 1.62, 1.62]}, "by_charge": {"+3": {"is_settled": false, "nearest_atoms_Å": {"O": [1.93, 2.0, 2.09]}, "guest_off_its_site_Å": 1.2, "largest_move_of_a_host_atom_Å": 1.59, "the_cell's_moment_μB": 2, "moment_on_the_guest_μB": 0.06, "highest_filled_orbital": {"eV": -0.02, "percent_on_the_guest": 0}, "lowest_empty_orbital": {"eV": 1.78, "percent_on_the_guest": 10}}, "+2": {"nearest_atoms_Å": {"O": [1.98, 2.12]}, "guest_off_its_site_Å": 1.11, "largest_move_of_a_host_atom_Å": 1.57, "the_cell's_moment_μB": 1, "moment_on_the_guest_μB": 0.0, "highest_filled_orbital": {"eV": -0.02, "percent_on_the_guest": 2}, "lowest_empty_orbital": {"eV": 2.46, "percent_on_the_guest": 15}}, "+1": {"nearest_atoms_Å": {"O": [1.93, 2.24]}, "guest_off_its_site_Å": 1.03, "largest_move_of_a_host_atom_Å": 1.47, "the_cell's_moment_μB": 0, "highest_filled_orbital": {"eV": 0.81, "percent_on_the_guest": 4}, "lowest_empty_orbital": {"eV": 3.48, "percent_on_the_guest": 36}}, "-1": {"nearest_atoms_Å": {"O": [2.11, 2.11]}, "guest_off_its_site_Å": 0.6, "largest_move_of_a_host_atom_Å": 0.51, "the_cell's_moment_μB": 0, "highest_filled_orbital": {"eV": 0.71, "percent_on_the_guest": 21}, "lowest_empty_orbital": {"eV": 3.05, "percent_on_the_guest": 41}}, "-2": {"nearest_atoms_Å": {"O": [1.91, 1.91, 2.2, 2.2]}, "guest_off_its_site_Å": 0.64, "largest_move_of_a_host_atom_Å": 0.55, "the_cell's_moment_μB": 1, "moment_on_the_guest_μB": 0.52, "highest_filled_orbital": {"eV": 1.84, "percent_on_the_guest": 37}, "lowest_empty_orbital": {"eV": 3.98, "percent_on_the_guest": 49}}, "-3": {"nearest_atoms_Å": {"O": [1.99, 1.99, 2.39, 2.4]}, "guest_off_its_site_Å": 0.86, "largest_move_of_a_host_atom_Å": 0.65, "the_cell's_moment_μB": 0, "highest_filled_orbital": {"eV": 2.67, "percent_on_the_guest": 50}, "lowest_empty_orbital": {"eV": 6.45, "percent_on_the_guest": 0}}}}, "DD-RSH-CAM": {"moments_and_shares": "Hirshfeld's and Voronoi's, in our DFT code", "nearest_atoms_of_the_replaced_atom_Å": {"O": [1.62, 1.62, 1.62, 1.62]}, "by_charge": {"+3": {"is_settled": false, "nearest_atoms_Å": {"O": [1.93, 1.98, 2.06]}, "guest_off_its_site_Å": 1.2, "largest_move_of_a_host_atom_Å": 1.65, "the_cell's_moment_μB": 0, "moment_on_the_guest_μB": 0.05, "highest_filled_orbital": {"eV": -0.02, "percent_on_the_guest": 0}, "lowest_empty_orbital": {"eV": 3.75, "percent_on_the_guest": 23}}, "+2": {"nearest_atoms_Å": {"O": [1.84, 1.96, 2.1]}, "guest_off_its_site_Å": 1.12, "largest_move_of_a_host_atom_Å": 1.63, "the_cell's_moment_μB": 1, "moment_on_the_guest_μB": -0.01, "highest_filled_orbital": {"eV": -0.02, "percent_on_the_guest": 1}, "lowest_empty_orbital": {"eV": 4.31, "percent_on_the_guest": 28}}, "+1": {"nearest_atoms_Å": {"O": [1.9, 2.24]}, "guest_off_its_site_Å": 1.03, "largest_move_of_a_host_atom_Å": 1.51, "the_cell's_moment_μB": 0, "highest_filled_orbital": {"eV": 0.79, "percent_on_the_guest": 6}, "lowest_empty_orbital": {"eV": 5.12, "percent_on_the_guest": 38}}, "-1": {"nearest_atoms_Å": {"O": [1.85, 1.85, 2.11, 2.11]}, "guest_off_its_site_Å": 0.59, "largest_move_of_a_host_atom_Å": 0.49, "the_cell's_moment_μB": 0, "highest_filled_orbital": {"eV": 0.7, "percent_on_the_guest": 18}, "lowest_empty_orbital": {"eV": 4.45, "percent_on_the_guest": 43}}, "-2": {"nearest_atoms_Å": {"O": [1.92, 1.92, 2.2, 2.2]}, "guest_off_its_site_Å": 0.62, "largest_move_of_a_host_atom_Å": 0.55, "the_cell's_moment_μB": 1, "moment_on_the_guest_μB": 0.57, "highest_filled_orbital": {"eV": 1.58, "percent_on_the_guest": 32}, "lowest_empty_orbital": {"eV": 5.6, "percent_on_the_guest": 53}}, "-3": {"nearest_atoms_Å": {"O": [1.99, 1.99, 2.38, 2.39]}, "guest_off_its_site_Å": 0.83, "largest_move_of_a_host_atom_Å": 0.64, "the_cell's_moment_μB": 0, "highest_filled_orbital": {"eV": 2.79, "percent_on_the_guest": 49}, "lowest_empty_orbital": {"eV": 7.97, "percent_on_the_guest": 0}}}}}, "structure": {"host": {"relaxed_in": "r²SCAN", "relaxed_by": "our DFT code", "origin_choice": 2, "cell": {"a": 6.623, "c": 5.988}, "sites": [["Zr", "4a", 0, 0.75, 0.125], ["Si", "4b", 0, 0.25, 0.375], ["O", "16h", 0, 0.066, 0.1958]], "starting_structure": "a measured one from the Crystallography Open Database"}, "defect_in_r²SCAN": {"supercell_vectors_Å": [[6.623, -6.623, 5.988], [6.623, 6.623, 5.988], [-6.623, -6.623, 5.988]], "the_16_nearest_atoms_from_the_guest_by_charge_Å": {"+3, not settled": [["O", 0.44, -0.95, 1.55], ["O", -1.06, 0.73, -1.42], ["O", -1.69, -1.14, 0.11], ["O", 2.09, 0.48, -0.26], ["O", 0.26, 2.52, 0.57], ["O", -2.17, -0.92, 1.29], ["O", 1.06, -0.83, -2.34], ["Si", 2.34, -0.78, -1.33], ["O", 2.43, -1.94, -0.22], ["O", -0.97, 1.33, 2.66], ["Zr", 2.48, -0.75, 1.8], ["Si", -0.96, 2.6, 1.66], ["Zr", -0.97, -0.66, -3.05], ["Zr", -0.98, 2.83, -1.34], ["O", 1.11, 2.65, -1.75], ["Zr", -0.86, -0.71, 3.26]], "+2": [["O", 0.5, -0.94, 1.55], ["O", -1.03, 0.77, -1.4], ["O", -1.71, -1.05, 0.06], ["O", 2.07, 0.59, -0.32], ["O", -2.18, -0.8, 1.27], ["O", 0.28, 2.65, 0.48], ["O", 1.1, -0.7, -2.44], ["Si", 2.36, -0.65, -1.4], ["O", 2.44, -1.82, -0.31], ["O", -0.93, 1.43, 2.58], ["Zr", 2.5, -0.64, 1.75], ["Zr", -0.95, -0.43, -3.07], ["Si", -0.94, 2.7, 1.56], ["Zr", -0.96, 2.82, -1.5], ["Zr", -0.83, -0.6, 3.2], ["O", 2.42, 1.49, 2.02]], "0": [["O", -0.97, -0.75, 1.42], ["O", 0.76, 0.97, -1.43], ["O", 0.26, -1.55, -1.27], ["O", 1.55, -0.27, 1.27], ["O", -0.8, 2.77, 0.38], ["O", -2.79, 0.8, -0.38], ["O", 0.33, 1.71, 2.58], ["O", -1.71, -0.33, -2.58], ["Zr", 0.41, -0.35, -3.08], ["Zr", 0.34, -0.41, 3.08], ["Si", 0.39, 2.91, 1.49], ["Si", -2.92, -0.39, -1.49], ["O", 1.61, 2.95, 0.43], ["O", -2.95, -1.61, -0.43], ["Zr", 0.41, 3.01, -1.57], ["Zr", -3.01, -0.41, 1.57]], "-1": [["O", -0.92, -0.82, 1.42], ["O", 0.83, 0.92, -1.42], ["O", 0.31, -1.66, -1.29], ["O", 1.66, -0.32, 1.29], ["O", -0.73, 2.72, 0.38], ["O", -2.73, 0.73, -0.38], ["O", -1.65, -0.38, -2.58], ["O", 0.39, 1.65, 2.58], ["Zr", 0.48, -0.45, -3.03], ["Zr", 0.45, -0.48, 3.03], ["Si", 0.46, 2.85, 1.49], ["Si", -2.85, -0.46, -1.49], ["Zr", 0.48, 2.93, -1.58], ["Zr", -2.93, -0.48, 1.58], ["O", -2.89, -1.69, -0.44], ["O", 1.68, 2.89, 0.44]], "-2": [["O", -0.92, -0.89, 1.46], ["O", 0.89, 0.92, -1.45], ["O", 0.45, -1.73, -1.3], ["O", 1.73, -0.45, 1.3], ["O", -0.71, 2.76, 0.39], ["O", -2.77, 0.71, -0.39], ["O", -1.61, -0.43, -2.57], ["O", 0.43, 1.61, 2.57], ["Zr", 0.53, -0.48, -3.0], ["Zr", 0.48, -0.53, 3.0], ["Si", 0.49, 2.81, 1.48], ["Si", -2.81, -0.49, -1.48], ["Zr", 0.51, 2.86, -1.6], ["Zr", -2.86, -0.51, 1.61], ["O", 1.72, 2.85, 0.44], ["O", -2.84, -1.72, -0.44]], "-3": [["O", -0.78, -1.11, 1.46], ["O", 1.1, 0.8, -1.45], ["O", 0.67, -1.87, -1.3], ["O", 1.9, -0.64, 1.29], ["O", -2.73, 0.62, -0.42], ["O", -0.59, 2.75, 0.41], ["O", -1.47, -0.55, -2.57], ["O", 0.58, 1.49, 2.56], ["Zr", 0.63, -0.66, 2.94], ["Zr", 0.69, -0.61, -2.96], ["Si", -2.68, -0.6, -1.48], ["Si", 0.63, 2.7, 1.47], ["Zr", -2.66, -0.62, 1.59], ["Zr", 0.65, 2.69, -1.6], ["O", -2.7, -1.84, -0.45], ["O", 1.87, 2.73, 0.44]]}}}, "notes": {"on all the methods": ["Charges from +3 to −3 were calculated, in a supercell of 96 atoms whose images lie 11.1 Å apart. There, at one mean-value k-point, away from Γ, VASP relaxed 91 defect structures with PBEsol, and then, with r²SCAN, the best at each charge that the defect held. A relaxation stops, often at its first step in the second functional, once it is predicted to gain under 4 meV more in the first or 8 meV in the second (16 after its first step), and that gain is counted. One that runs out of steps may have up to 50 meV left. The size correction (after Kumagai and Oba) uses a static permittivity of 11.9 to 12.6 by axis. Of the structures in PBEsol, 52 began from random distortions, at charges of +3, +2, +1, 0, −1, −2 and −3, and 25 of these came to no usable end. Where PBEsol left other forms near the best there, the lowest few were relaxed in r²SCAN too. Last, five in PBEsol began from the best structure of a nearby charge. That stage found no clearly lower state that is counted. Since the first supercell's size can decide between close structures, one more of them, at a charge of 0, was relaxed in r²SCAN in a larger one too. No clearly lower state came of that. Afterwards the best structure was relaxed again in r²SCAN with another net moment: 2 μB at +3. Such starting structures were picked by the spins that a hybrid or a second code had found in a first pass, by close d orbitals, or by the next charge's new spin. That gave a lower state, in the first supercell by 0.37 eV at +3 (from 0 to 2 μB).", "Only the nearest neighbours are listed, so longer bonds may be left out.", "Every value leaves out spin–orbit coupling, which in r²SCAN hardly changes the host's gap.", "The host was relaxed with its symmetry kept. On a coarser k-mesh that both codes took, VASP's gap with the supercell's PAW files differs from our DFT code's in HSE06 by +0.007 eV (+0.1%), and in DD-RSH-CAM by +0.024 eV (+0.3%).", "DD-RSH-CAM's share of exact exchange comes from the electronic permittivity in r²SCAN, and wasn't made self-consistent. Fitted to the screening in the random-phase approximation on r²SCAN's bands, its inverse range is 1.47 Å⁻¹.", "The search can still miss a lower structure. In 91 settled defects of a random sample, twelve further random starting structures at each charge that they held lowered the least energy at some Fermi level by over 0.1 eV in 11, in r²SCAN's first supercell. The median of those falls was 0.4 eV (17% of the gap), and the largest 1.9 eV. Counting unstable charges too, 27 of 424 states fell by over 0.1 eV. This record's values include no such further random structures.", "To scale any error here, 0.1 eV is 1.6% of this crystal's gap in HSE06. The tests and other runs of ours that the methods' notes cite mostly used earlier builds of the programs."], "on r²SCAN": ["Aligned by the mean electrostatic potential, HSE06's valence-band top lies 0.82 eV below r²SCAN's, and its conduction-band bottom 0.40 eV above r²SCAN's, whose gap is 5.23 eV with the supercell's settings. Unless it is said below, a deep level stays put while those edges move, so its depth changes by that edge's shift.", "With r²SCAN, VASP also relaxed the states that are stable or nearly so in a larger supercell, of 252 atoms whose images lie 14.5 Å apart, and corrected them likewise. That changed their energies by −0.09 eV at +3, −0.14 eV at +2, −0.13 eV at +1, −0.01 eV at 0, +0.03 eV at −1, +0.02 eV at −2 and −0.03 eV at −3. The results include those changes, while the structures and the relaxation that follows a capture are the first cell's. Any other charge takes the change of the nearest one that was repeated. Counting from the valence-band top, the first cell alone gave (+3/+2) at 0.38 eV; (+2/0) at 1.24 eV; (0/−1) at 1.77 eV; (−1/−2) at 3.07 eV; (−2/−3) at 4.13 eV. Not all of that is settled.", "The level (+2/0) takes more than one electron at once, but there the charge +1 lies 0.02 eV higher, so near that a negative U isn't shown.", "At a charge of −3, it has 4 O at 1.99 to 2.38 Å, where Si had 4 O at 1.62 Å, and lies 0.9 Å off the site. At a charge of −2, with one unpaired electron and 48% of the atoms' spin on one Ag, it has 4 O at 1.94 to 2.21 Å, where Si had 4 O at 1.62 Å, and lies 0.7 Å off the site. At a charge of −1, it has 4 O at 1.88 to 2.13 Å, where Si had 4 O at 1.62 Å, and lies 0.6 Å off the site. At a charge of 0, with one unpaired electron and 84% of the atoms' spin on two O and one Ag, it has 4 O at 1.88 to 2.03 Å, where Si had 4 O at 1.62 Å, and lies 0.5 Å off the site. At a charge of +2, with one unpaired electron and 83% of the atoms' spin on two O, it has 4 O at 1.88 to 2.17 Å, where Si had 4 O at 1.62 Å (of which 1 O is now 2.65 Å away), and lies 1.1 Å off the site, and one O atom has moved 1.5 Å off its site, and two O have formed a bond of 1.32 Å.", "At a charge of −1 the defect can capture an electron from the conduction-band bottom, which frees 3.39 eV. The atoms then move, by 1.4 amu^½ Å in mass-weighted distance, and give 0.74 eV to phonons, so the emission peaks at 2.64 eV. Of that relaxation, 0.33 eV is the correction for the cell's size, mostly for the ions' polarisation beyond it. The motion and its forces are only those within the cell. By the forces that set off that motion, the phonons' mean energy is 78 meV, and so the Huang–Rhys factor is 9.5. That makes the band 0.57 eV wide at half its height in the cold, and 0.60 eV at 300 K. The two states' parabolas cross 2.4 eV up, which is the classical barrier to capture without light. Any error in HSE06's gap passes into these energies. Stiff modes rule the phonons' mean energy, so the Huang–Rhys factor is a lower bound. This isn't the light of a transition within Ag's own d or f shells, which wasn't calculated. The electron is taken from its band's edge, though by this method it first traps itself in this crystal, by 0.57 eV, which would lower the zero-phonon line by as much. In our tests of an earlier version of this method in GaN, emission peaks were 0.15 to 0.9 eV too low, or 4 to 26% of its gap.", "At a charge of +1 at least one starting structure didn't settle, or moved atoms too far out for this cell, and is left out. Where Ag has a partly filled d or f shell, its levels are less sure, since r²SCAN misplaces such a shell.", "At a charge of +3 the last hole lies on the host, is repelled by the defect, and is bound by less than the valence-band top moves from r²SCAN to HSE06, so that charge isn't counted. Whether a charge more positive than +2 is stable isn't known, since that turns on an energy that this method can't give.", "These numbers aren't settled, and are only for information. With the Fermi level at the valence-band top, the formation energy came out at 2.79 eV at a charge of +3. Counted from the valence-band top, the runs put the level (+3/+2) at 0.33 eV.", "O₂ is taken as no richer than at 1000 K and 1 bar, and all else is at 0 K. With the Fermi level less than 1.55 eV below the conduction-band bottom its energy is below zero, so it would form until it had pushed the Fermi level back.", "The supercell's shape and volume were held, and the strain around this Ag reaches its images, so the formation energies may be too high or too low.", "HSE06 often makes so wide a gap too narrow, by a few tenths of an eV or, in the widest, by over 2 eV, so levels may lie further from one edge or both than is given, and one just inside the true gap may be missed. The edges' error also passes into the formation energies of charged states, and of those with a shallow or localised carrier.", "At a charge of +2, some of the holes are in a bond between the host's own O atoms. In r²SCAN the lowest such bond that we found in the perfect crystal, calculated likewise, has its own level (+2/0) 0.14 eV below the valence-band top. To move two of the defect's holes into one far away would cost 2.88 eV at +2.", "The chemical potentials rest on energies at 0 K in r²SCAN, by our DFT code, of the elements, the host and any competing phases, each relaxed within its symmetry and searched for lower magnetic states in small cells. Those phases were picked from lists of known and predicted crystals by earlier calculations and learned potentials' estimates, so one may have been missed. Unmeasured cells that seem to be only the host with a little of the guest weren't counted."], "on HSE06": ["Our DFT code then relaxed the perfect cell and ten of the defect's structures in HSE06, on the same lattice. The perfect cell's atoms moved by up to 0.01 Å, which gained 0.01 eV, and the defect's structures were given the same moves beforehand. The valence-band top and the gap of 6.46 eV are HSE06's by our DFT code for the crystal's own cell, whose atoms were relaxed likewise, but on a k-mesh and with its symmetry kept. That widened the gap by 0.01 eV.", "A charge of +3 isn't counted, since in r²SCAN the last carrier at +3 lies on the host, and is repelled by the defect.", "At each structure's end our DFT code searched for a lower electronic state, with the net spin free. The atoms were held in that search, so it can miss a state that is lower only once they have moved. For the states that count it found none more than 0.03 eV lower.", "At a charge of +3 the defect was also relaxed from the structure and spin that it has in DD-RSH-CAM, which gave no clearly lower state that it holds tightly. At a charge of +1 the defect was also relaxed from the structure and spin that it has in DD-RSH-CAM, which gave the state that counts, whose gain on relaxing is from there.", "With r²SCAN, VASP also relaxed the states that are stable or nearly so in a larger supercell, of 252 atoms whose images lie 14.5 Å apart, and corrected them likewise. That changed their energies by −0.09 eV at +3, −0.14 eV at +2, −0.13 eV at +1, −0.01 eV at 0, +0.03 eV at −1, +0.02 eV at −2 and −0.03 eV at −3. HSE06 wasn't run in that cell, and its energies at those charges are given the same changes. Any other charge takes the change of the nearest one that was repeated.", "As the Fermi level rises through the gap, the defect's charge seems to go from +3 to +2, then +1, then −1, then −2, then −3. (+3/+2) isn't settled, and came out 0.10 eV above the valence-band top and 6.36 eV below the conduction-band bottom. (+2/+1) lies 1.31 eV above the valence-band top and 5.15 eV below the conduction-band bottom. (+1/−1) lies 1.71 eV above the valence-band top and 4.75 eV below the conduction-band bottom. It takes more than one electron at once (negative U), and there the charge 0 lies 0.13 eV higher. (−1/−2) lies 2.78 eV above the valence-band top and 3.67 eV below the conduction-band bottom. (−2/−3) lies 3.95 eV above the valence-band top and 2.51 eV below the conduction-band bottom.", "Counting from the valence-band top, the study from r²SCAN's energies, in HSE06's gap of 6.45 eV on r²SCAN's structure, has (+3/+2) at 0.33 eV; (+2/0) at 1.30 eV; (0/−1) at 1.81 eV; (−1/−2) at 3.06 eV; (−2/−3) at 4.08 eV. Not all of that study's levels are settled.", "At a charge of −3, it has 4 O at 1.99 to 2.40 Å, where Si had 4 O at 1.62 Å, and lies 0.9 Å off the site. At a charge of −2, with one unpaired electron and 52% of the atoms' spin on one Ag, it has 4 O at 1.91 to 2.20 Å, where Si had 4 O at 1.62 Å, and lies 0.6 Å off the site.", "The defect's own relaxation in HSE06 gained 0.15 eV at +3, 0.15 eV at +2, 0.03 eV at +1, 0.03 eV at 0, 0.03 eV at −1, 0.03 eV at −2 and 0.04 eV at −3.", "At a charge of −1 the defect can capture an electron from the conduction-band bottom, which frees 3.67 eV. The atoms then move, by 1.4 amu^½ Å in mass-weighted distance, and give 0.89 eV to phonons, so the emission peaks at 2.78 eV. Of that relaxation, 0.33 eV is the correction for the cell's size, mostly for the ions' polarisation beyond it. The motion and its forces are only those within the cell. By the forces that set off that motion, the phonons' mean energy is 85 meV, and so the Huang–Rhys factor is 11. That makes the band 0.65 eV wide at half its height in the cold, and 0.67 eV at 300 K. The two states' parabolas cross 2.2 eV up, which is the classical barrier to capture without light. Any error in HSE06's gap passes into these energies. Stiff modes rule the phonons' mean energy, so the Huang–Rhys factor is a lower bound. This isn't the light of a transition within Ag's own d or f shells, which wasn't calculated. This hybrid's light, as it's calculated here, wasn't checked against measurement.", "At a charge of +1 at least one starting structure didn't settle, or moved atoms too far out for this cell, and is left out. Where Ag has a partly filled d or f shell, its levels are less sure, since its starting structures and spins come from semilocal functionals, and a hybrid too can misplace such a shell. That near the valence-band top, and at so high a charge, (+3/+2) may not lie in the gap at all, given the error of the correction for the cell's size.", "HSE06 often makes so wide a gap too narrow, by a few tenths of an eV or, in the widest, by over 2 eV, so levels may lie further from one edge or both than is given, and one just inside the true gap may be missed.", "The search can miss holes that are trapped on separate anions, and the hybrid was given a further start for them only where its notes say so, on one choice of atoms. So a state with several holes may lie lower than any here, by some tenths of an eV or more, which would move or add levels on the valence band's side."], "on DD-RSH-CAM": ["Our DFT code then relaxed the perfect cell and ten of the defect's structures in DD-RSH-CAM, on the same lattice. The perfect cell's atoms moved by up to 0.01 Å, which gained 0.12 eV, and the defect's structures were given the same moves beforehand. The valence-band top and the gap of 8.00 eV are DD-RSH-CAM's by our DFT code for the crystal's own cell, whose atoms were relaxed likewise, but on a k-mesh and with its symmetry kept. That narrowed the gap by 0.01 eV. DD-RSH-CAM's share of exact exchange falls from 100% at short range to 26% at long range, which is the inverse of the crystal's electronic permittivity, and is half way between at 0.3 Å. Where a band edge is made of d levels whose shell isn't full, DD-RSH-CAM's gap can be far too wide: by 1 to 3 eV in the monoxides from MnO to NiO (Liu et al., 2020, J. Phys.: Condens. Matter 32, 015502). In our tests it is 0.7 eV too wide in TiO₂, whose shell is empty, and in LiCoO₂, whose cobalt has no moment, it is 6.5 eV where HSE06 gives 4.2.", "A charge of +3 isn't counted, since in r²SCAN the last carrier at +3 lies on the host, and is repelled by the defect.", "At each structure's end our DFT code searched for a lower electronic state, with the net spin free. The atoms were held in that search, so it can miss a state that is lower only once they have moved. At a charge of +3 the state that counts is that search's, with opposed moments and no net spin, and lies 0.03 eV below the state with two unpaired electrons from which the search began, which is part of its gain on relaxing.", "At a charge of +3 the defect was also relaxed from the structure and spin that it has in HSE06, which gave no clearly lower state that it holds tightly. At a charge of +1 the defect was also relaxed from the structure and spin that it has in HSE06, which gave no clearly lower state that it holds tightly.", "With r²SCAN, VASP also relaxed the states that are stable or nearly so in a larger supercell, of 252 atoms whose images lie 14.5 Å apart, and corrected them likewise. That changed their energies by −0.09 eV at +3, −0.14 eV at +2, −0.13 eV at +1, −0.01 eV at 0, +0.03 eV at −1, +0.02 eV at −2 and −0.03 eV at −3. DD-RSH-CAM wasn't run in that cell, and its energies at those charges are given the same changes. Any other charge takes the change of the nearest one that was repeated.", "As the Fermi level rises through the gap, the defect's charge seems to go from +3 to +2, then +1, then −1, then −2, then −3. (+3/+2) isn't settled, and came out 1.06 eV above the valence-band top and 6.94 eV below the conduction-band bottom. (+2/+1) lies 2.41 eV above the valence-band top and 5.59 eV below the conduction-band bottom. (+1/−1) lies 2.74 eV above the valence-band top and 5.25 eV below the conduction-band bottom. It takes more than one electron at once (negative U), and there the charge 0 lies 0.11 eV higher. (−1/−2) lies 3.32 eV above the valence-band top and 4.68 eV below the conduction-band bottom. (−2/−3) lies 4.90 eV above the valence-band top and 3.10 eV below the conduction-band bottom.", "Counting from the valence-band top, the study from r²SCAN's energies, in HSE06's gap of 6.4 eV, has (+3/+2) at 0.33 eV; (+2/0) at 1.30 eV; (0/−1) at 1.81 eV; (−1/−2) at 3.06 eV; (−2/−3) at 4.08 eV. That puts (+3/+2) 6.12 eV, (+2/0) 5.15 eV, (0/−1) 4.64 eV, (−1/−2) 3.39 eV and (−2/−3) 2.37 eV below HSE06's conduction-band bottom. Not all of that study's levels are settled.", "At a charge of −3, it has 4 O at 1.99 to 2.39 Å, where Si had 4 O at 1.62 Å, and lies 0.8 Å off the site. At a charge of −2, with one unpaired electron and 57% of the atoms' spin on one Ag, it has 4 O at 1.92 to 2.20 Å, where Si had 4 O at 1.62 Å, and lies 0.6 Å off the site. At a charge of −1, it has 4 O at 1.85 to 2.11 Å, where Si had 4 O at 1.62 Å, and lies 0.6 Å off the site.", "The defect's own relaxation in DD-RSH-CAM gained 0.35 eV at +3, 0.33 eV at +2, 0.31 eV at +1, 0.14 eV at 0, 0.08 eV at −1, 0.10 eV at −2 and 0.16 eV at −3.", "At a charge of −1 the defect can capture an electron from the conduction-band bottom, which frees 4.68 eV. The atoms then move, by 1.4 amu^½ Å in mass-weighted distance, and give 1.02 eV to phonons, so the emission peaks at 3.66 eV. Of that relaxation, 0.37 eV is the correction for the cell's size, mostly for the ions' polarisation beyond it. The motion and its forces are only those within the cell. By the forces that set off that motion, the phonons' mean energy is 88 meV, and so the Huang–Rhys factor is 12. That makes the band 0.70 eV wide at half its height in the cold, and 0.73 eV at 300 K. The two states' parabolas cross 3.3 eV up, which is the classical barrier to capture without light. Any error in DD-RSH-CAM's gap passes into these energies. Stiff modes rule the phonons' mean energy, so the Huang–Rhys factor is a lower bound. This isn't the light of a transition within Ag's own d or f shells, which wasn't calculated. This hybrid's light, as it's calculated here, wasn't checked against measurement.", "At a charge of +1 at least one starting structure didn't settle, or moved atoms too far out for this cell, and is left out. Where Ag has a partly filled d or f shell, its levels are less sure, since its starting structures and spins come from semilocal functionals, and a hybrid too can misplace such a shell.", "The search can miss holes that are trapped on separate anions, and the hybrid was given a further start for them only where its notes say so, on one choice of atoms. So a state with several holes may lie lower than any here, by some tenths of an eV or more, which would move or add levels on the valence band's side.", "No charge more positive than +3 was calculated, though it may reach one, so a level may be missing, and the formation energy too high."]}, "run_times": ["HSE06 single point, with a search for lower states, in our DFT code, 2 runs (96 atoms): 385 to 498 s each on 8 vCPUs (AMD EPYC, Intel Xeon).", "HSE06 relaxation, with a search for lower states, in our DFT code, 11 runs (96 atoms): 219 to 5,695 s each on 8 vCPUs (AMD EPYC, Intel Xeon).", "HSE06 band edges of the host in our DFT code (12 atoms): 14 s on 16 vCPUs (AMD EPYC).", "HSE06 relaxation of the host's own cell in our DFT code (12 atoms): 37 s on 8 vCPUs (Intel Xeon).", "HSE06 band edges of the host in our DFT code (12 atoms): 145 s on 8 vCPUs (Intel Xeon).", "DD-RSH-CAM single point, with a search for lower states, in our DFT code, 2 runs (96 atoms): 680 to 1,990 s each on 8 vCPUs (AMD EPYC, Intel Xeon).", "DD-RSH-CAM relaxation, with a search for lower states, in our DFT code, 11 runs (96 atoms): 500 to 8,560 s each on 8 vCPUs (AMD EPYC, Intel Xeon).", "DD-RSH-CAM band edges of the host in our DFT code (12 atoms): 18 s on 16 vCPUs (AMD EPYC).", "DD-RSH-CAM relaxation of the host's own cell in our DFT code (12 atoms): 68 s on 8 vCPUs (AMD EPYC).", "DD-RSH-CAM band edges of the host in our DFT code (12 atoms): 216 s on 8 vCPUs (Intel Xeon).", "HSE06 single point of a reference in our DFT code, 2 runs (1 to 2 atoms): 11 to 16 s each on 8 vCPUs (AMD EPYC).", "r²SCAN single point, with a search for lower states, in our DFT code, 7 runs (96 atoms): 43 to 298 s each on 8 vCPUs (AMD EPYC, Intel Xeon).", "r²SCAN single point of a reference in our DFT code, 2 runs (1 to 2 atoms): 3 to 4 s each on 8 vCPUs (AMD EPYC).", "G₀W₀ of the host in our DFT code (12 atoms): 8 s on 16 vCPUs (AMD EPYC).", "G₀W₀ of a doped supercell in our DFT code, 3 runs (96 atoms): 66 to 75 s each on 16 vCPUs (AMD EPYC)."]}